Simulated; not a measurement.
{"material": "amorphous SiO₂/largely crystalline HfO₂ with an oxide layer of 50% Ga and 50% Mo", "family": "dipole layers between amorphous silica and largely crystalline hafnia", "design": {"dopant": "Ga", "codopant": "Mo", "share": 50}, "added_cations_1e14_per_cm2": {"Ga": 3.63, "Mo": 3.63}, "method": "Learned potentials made this structure. NEP89 quenched the two films, and PET-MAD relaxed them, and then, with every mass set to 25 u, melted the middle of the stack at 5000 K, held it at 3200 K for 4.5 ps, cooled it to 1400 K in 9 ps and then to 100 K, and relaxed it. r²SCAN at 500 eV (PAW, Γ point, dipole correction) then relaxed it for up to 12 steps, towards 0.12 eV/Å. Atoms tagged 0 stayed where the potentials put them, and those tagged 2 moved as one body. The undoped stacks' and crystalline oxides' values were calculated beforehand in the DFT code, with the same PAW files. A threshold shift is the vacuum step of a blank, which is the same stack with a layer of HfO₂, less this stack's.", "check_against_measurements": "This method missed its check: for six elements, differences between mean shifts were 0.32 V off, where 0.25 was allowed and predicting no change gives 0.44. That supports a large change's direction, and not its size. The other quantities are unchecked. No measured shift was compared for Ga. No measured shift was compared for Mo.", "limits": "There is no silicon channel, gate metal or fixed charge, and the layer was put at the interface by hand. The potentials have no explicit long-range electrostatics. PET-MAD's energies favour large dipoles more than r²SCAN's do, so it probably exaggerates differences between layers. The slab's free faces can set its gap. The melt's height is fixed by an assumed volume for each oxide, which the added thickness mostly repeats.", "note": "This is one small glass. Its step scatters from glass to glass by 0.6 to 1.2 V, depending on the layer, so only the mean of many is a prediction. A state's shares are as the DFT code divides it among the atoms, and another division would give other shares.", "zero_of_the_shifts": "The blank only adds HfO₂ to HfO₂, which should shift nothing, yet its vacuum step lies 0.26 ± 0.05 V from that of the stack with no layer, for an unknown cause. So the zero of these shifts is unsure by about that much, and those from the blank were mostly more negative than the measured ones.", "threshold_shift_of_all_cells_V": {"mean": -0.004, "standard_error": 0.075, "cells": 128, "mean_from_the_stack_with_no_layer": 0.261}, "r2SCAN": {"vacuum_step_hafnia_less_silica_eV": -1.375, "slab_gap_eV": 2.321, "highest_filled_state_shares": {"O": 0.94, "Si": 0.0, "Hf": 0.04, "Mo": 0.0, "Ga": 0.01}, "lowest_empty_state_shares": {"O": 0.4, "Si": 0.01, "Hf": 0.02, "Mo": 0.56, "Ga": 0.0}, "threshold_shift_V": 0.349, "largest_force_left_eV_per_angstrom": 0.738, "dopants": {"Ga": {"effective_coordination_number": 4.12, "oxygen_bond_angstrom": 1.869, "share_of_its_oxygens_on_Si": 0.35, "share_of_its_oxygens_on_Hf": 0.47}, "Mo": {"effective_coordination_number": 3.91, "oxygen_bond_angstrom": 1.785, "share_of_its_oxygens_on_Si": 0.35, "share_of_its_oxygens_on_Hf": 0.24}}, "Si_O_Si_bridges": 40, "oxygens_on_one_Si": 15, "O_O_bonds": 0}, "structure_from_the_learned_potentials": {"cell_angstrom": [10.5, 10.5, 30.0], "elements": "O Si O Si O O O O O O Si O Si O O O O Si O Si O O O Si O O Si O O O O Si Si Si O O Si O Si O O O O O O O Si Si Si O Si O Si Si O Si O O O O Si O Si Si O O O O O O Si O O Hf O O O O O O O Hf O O Hf O O Hf Hf Hf Hf O O O O O Hf O O O O O Hf O Hf Hf Hf O Hf O Hf Hf O O O Hf O Hf Hf O O O O Hf O O O O O O Hf O O Hf O O Hf O O Hf Hf O O O O O Mo Mo O Ga O O O O O O O O O O Ga O Ga O O Mo Ga O Mo O", "tags": "10001100010110110101101110011001111100011100111000100111100001000000010011211212221112221112221121211221212112211211211221221222211222112112221111111111111111111111111111", "positions_angstrom": [[1.105, 3.737, 9.989], [8.499, 0.38, 6.619], [6.005, 5.307, 8.211], [9.253, 5.872, 7.154], [6.855, 9.962, 14.751], [6.933, 3.536, 10.071], [2.183, 1.842, 8.4], [8.112, 10.235, 8.062], [0.698, 2.908, 6.479], [6.316, 10.181, 10.231], [9.8, 2.844, 7.326], [7.917, 3.61, 12.513], [0.998, 2.198, 9.504], [5.594, 0.103, 7.593], [3.252, 2.402, 11.588], [1.065, 1.241, 10.809], [1.512, 9.627, 8.068], [7.538, 7.187, 12.132], [10.091, 1.973, 8.663], [9.483, 6.493, 10.024], [4.462, 4.117, 10.042], [7.318, 10.379, 5.607], [1.016, 8.859, 11.969], [3.923, 3.877, 11.57], [6.367, 1.072, 12.551], [7.854, 5.862, 6.322], [1.434, 7.113, 6.305], [3.18, 10.316, 11.323], [2.856, 8.156, 9.989], [1.994, 0.681, 6.039], [9.397, 4.352, 7.693], [1.552, 8.169, 13.357], [2.587, 8.83, 11.399], [1.165, 4.892, 11.146], [1.965, 0.947, 13.397], [6.82, 5.842, 11.569], [5.011, 2.874, 6.404], [5.503, 6.865, 6.104], [4.252, 7.87, 6.112], [8.714, 7.537, 11.031], [3.052, 7.942, 12.718], [3.36, 10.072, 16.194], [9.069, 6.907, 8.417], [4.816, 9.271, 5.396], [0.569, 6.279, 10.423], [8.194, 10.356, 17.163], [7.662, 4.47, 11.192], [2.5, 8.381, 8.46], [2.096, 2.129, 6.795], [8.59, 2.023, 6.597], [0.089, 2.143, 17.437], [5.71, 4.23, 5.823], [5.738, 3.947, 9.087], [8.377, 6.346, 15.115], [5.033, 3.83, 12.748], [2.344, 1.122, 11.819], [8.146, 6.913, 13.612], [1.685, 7.072, 7.924], [0.053, 6.23, 6.186], [9.991, 10.393, 6.313], [1.025, 9.971, 6.538], [8.938, 5.007, 10.368], [6.66, 10.376, 8.774], [6.28, 5.552, 6.61], [3.852, 8.416, 7.578], [5.303, 1.534, 5.522], [3.381, 3.003, 6.37], [5.571, 2.79, 7.949], [1.128, 8.597, 5.71], [0.319, 4.546, 12.466], [5.718, 0.02, 5.969], [2.946, 6.941, 5.619], [4.715, 7.838, 17.483], [6.373, 1.546, 20.42], [6.403, 9.27, 22.784], [2.783, 5.292, 19.051], [1.111, 5.532, 21.015], [6.401, 4.023, 22.786], [1.257, 6.637, 16.781], [8.154, 3.697, 24.597], [8.153, 8.949, 24.598], [4.651, 5.138, 23.079], [1.052, 0.212, 20.895], [2.975, 10.322, 19.001], [9.905, 1.682, 20.49], [9.902, 9.272, 22.781], [1.16, 1.255, 24.544], [8.152, 10.386, 23.071], [2.994, 3.672, 16.5], [3.062, 1.473, 20.336], [1.047, 9.625, 19.147], [9.905, 1.297, 22.59], [4.654, 1.255, 24.544], [2.899, 4.024, 22.786], [3.609, 2.097, 15.408], [0.101, 0.926, 18.579], [4.654, 10.385, 23.072], [4.686, 5.415, 20.904], [1.15, 3.695, 24.604], [9.674, 8.758, 19.222], [7.008, 2.134, 14.961], [6.402, 6.548, 22.595], [2.902, 7.801, 24.176], [8.27, 0.29, 20.55], [2.902, 2.548, 24.171], [4.85, 9.288, 18.834], [9.903, 2.551, 24.172], [0.783, 9.223, 17.124], [9.842, 7.107, 20.522], [1.148, 8.948, 24.598], [1.152, 5.136, 23.079], [0.95, 4.397, 19.315], [9.723, 3.091, 18.843], [2.905, 1.301, 22.584], [1.394, 7.921, 20.178], [4.701, 4.132, 19.207], [4.648, 3.695, 24.6], [6.49, 6.972, 20.523], [2.954, 6.649, 20.546], [9.905, 4.02, 22.785], [8.145, 1.258, 24.541], [4.641, 2.716, 20.726], [1.158, 6.508, 24.548], [1.151, 10.388, 23.071], [8.006, 5.422, 20.955], [2.907, 6.551, 22.592], [2.901, 9.276, 22.789], [9.902, 6.547, 22.594], [8.154, 6.507, 24.55], [8.177, 2.786, 20.802], [8.075, 4.248, 19.372], [6.4, 1.298, 22.586], [4.654, 8.945, 24.598], [6.403, 7.799, 24.176], [4.575, 4.77, 17.1], [8.149, 7.902, 21.1], [9.903, 7.803, 24.174], [3.394, 2.694, 18.537], [4.522, 7.939, 20.346], [6.4, 2.55, 24.169], [8.154, 5.137, 23.077], [4.652, 6.505, 24.554], [1.257, 2.769, 20.474], [9.326, 0.334, 14.589], [9.238, 7.633, 15.875], [6.184, 0.331, 18.838], [8.193, 0.917, 15.682], [0.522, 7.925, 15.978], [6.459, 8.399, 12.35], [5.682, 6.338, 17.153], [2.731, 5.003, 11.651], [1.16, 1.288, 16.244], [6.431, 5.66, 18.85], [9.427, 5.132, 15.118], [7.033, 6.147, 15.958], [6.736, 8.386, 19.066], [1.133, 3.435, 17.45], [9.787, 5.638, 19.098], [1.986, 4.468, 15.088], [4.678, 0.2, 20.931], [8.023, 9.686, 18.967], [6.456, 3.085, 18.956], [0.504, 4.993, 14.188], [4.352, 10.122, 13.756], [9.271, 2.237, 16.5], [2.515, 0.664, 15.22], [6.48, 2.816, 13.266], [0.79, 6.944, 14.094], [5.98, 9.99, 13.238], [1.462, 9.144, 14.682]]}, "structure_after_r2SCAN": {"cell_angstrom": [10.5, 10.5, 30.0], "elements": "O Si O Si O O O O O O Si O Si O O O O Si O Si O O O Si O O Si O O O O Si Si Si O O Si O Si O O O O O O O Si Si Si O Si O Si Si O Si O O O O Si O Si Si O O O O O O Si O O Hf O O O O O O O Hf O O Hf O O Hf Hf Hf Hf O O O O O Hf O O O O O Hf O Hf Hf Hf O Hf O Hf Hf O O O Hf O Hf Hf O O O O Hf O O O O O O Hf O O Hf O O Hf O O Hf Hf O O O O O Mo Mo O Ga O O O O O O O O O O Ga O Ga O O Mo Ga O Mo O", "tags": "10001100010110110101101110011001111100011100111000100111100001000000010011211212221112221112221121211221212112211211211221221222211222112112221111111111111111111111111111", "positions_angstrom": [[1.066, 3.77, 9.938], [8.499, 0.38, 6.619], [6.005, 5.307, 8.211], [9.253, 5.872, 7.154], [6.863, 10.121, 14.566], [6.916, 3.577, 10.099], [2.183, 1.842, 8.4], [8.112, 10.235, 8.062], [0.698, 2.908, 6.479], [6.313, 10.25, 10.24], [9.8, 2.844, 7.326], [7.868, 3.762, 12.53], [0.995, 2.218, 9.486], [5.594, 0.103, 7.593], [3.275, 2.463, 11.474], [1.083, 1.266, 10.787], [1.512, 9.627, 8.068], [7.535, 7.296, 12.043], [10.091, 1.973, 8.663], [9.473, 6.556, 9.999], [4.434, 4.183, 9.977], [7.318, 10.379, 5.607], [1.184, 8.93, 12.065], [3.875, 3.966, 11.491], [6.294, 1.225, 12.442], [7.854, 5.862, 6.322], [1.434, 7.113, 6.305], [3.26, 10.37, 11.221], [2.867, 8.152, 9.98], [1.994, 0.681, 6.039], [9.397, 4.352, 7.693], [1.819, 8.23, 13.405], [2.698, 8.873, 11.378], [1.114, 4.949, 11.071], [2.107, 1.012, 13.32], [6.792, 5.959, 11.498], [5.011, 2.874, 6.404], [5.503, 6.865, 6.104], [4.252, 7.87, 6.112], [8.706, 7.642, 10.949], [3.252, 7.959, 12.649], [3.958, 10.509, 16.269], [9.069, 6.907, 8.417], [4.816, 9.271, 5.396], [0.555, 6.346, 10.364], [8.123, 10.838, 16.955], [7.633, 4.57, 11.179], [2.5, 8.381, 8.46], [2.096, 2.129, 6.795], [8.59, 2.023, 6.597], [-0.219, 2.823, 17.261], [5.71, 4.23, 5.823], [5.738, 3.947, 9.087], [8.404, 6.56, 15.015], [4.969, 3.988, 12.673], [2.401, 1.163, 11.736], [8.208, 7.039, 13.484], [1.685, 7.072, 7.924], [0.053, 6.23, 6.186], [9.991, 10.393, 6.313], [1.025, 9.971, 6.538], [8.912, 5.082, 10.353], [6.66, 10.376, 8.774], [6.28, 5.552, 6.61], [3.852, 8.416, 7.578], [5.303, 1.534, 5.522], [3.381, 3.003, 6.37], [5.571, 2.79, 7.949], [1.128, 8.597, 5.71], [0.233, 4.647, 12.377], [5.718, 0.02, 5.969], [2.946, 6.941, 5.619], [4.461, 8.039, 17.039], [6.127, 2.112, 20.09], [6.177, 9.998, 22.443], [2.646, 5.827, 18.796], [0.867, 6.162, 20.643], [6.175, 4.752, 22.444], [1.142, 6.843, 16.863], [7.928, 4.426, 24.255], [7.927, 9.677, 24.256], [4.425, 5.866, 22.738], [0.862, 0.897, 20.572], [2.794, 10.82, 18.731], [9.692, 2.355, 20.178], [9.676, 10.0, 22.44], [0.934, 1.983, 24.203], [7.926, 11.115, 22.73], [2.951, 3.706, 16.193], [2.852, 2.014, 20.014], [0.85, 10.238, 18.845], [9.679, 2.025, 22.249], [4.428, 1.983, 24.202], [2.673, 4.753, 22.445], [3.946, 2.348, 14.96], [-0.096, 1.54, 18.261], [4.427, 11.114, 22.731], [4.493, 6.096, 20.596], [0.924, 4.424, 24.263], [9.467, 9.402, 18.949], [6.964, 2.313, 14.836], [6.176, 7.276, 22.253], [2.676, 8.53, 23.835], [8.039, 0.949, 20.292], [2.675, 3.277, 23.83], [4.636, 9.726, 18.125], [9.676, 3.279, 23.831], [0.721, 9.529, 16.908], [9.558, 7.735, 20.175], [0.922, 9.677, 24.257], [0.926, 5.864, 22.738], [0.747, 5.106, 18.875], [9.37, 3.728, 18.338], [2.678, 2.03, 22.243], [1.154, 8.525, 19.859], [4.472, 4.681, 18.919], [4.422, 4.424, 24.259], [6.179, 7.598, 20.119], [2.737, 7.28, 20.207], [9.679, 4.749, 22.444], [7.919, 1.987, 24.2], [4.398, 3.355, 20.438], [0.932, 7.236, 24.207], [0.925, 11.116, 22.73], [7.789, 6.153, 20.605], [2.681, 7.28, 22.25], [2.674, 10.004, 22.448], [9.676, 7.275, 22.253], [7.928, 7.235, 24.208], [8.039, 3.502, 20.494], [7.812, 4.892, 19.057], [6.174, 2.026, 22.244], [4.427, 9.673, 24.256], [6.177, 8.527, 23.835], [4.4, 5.023, 16.756], [7.828, 8.636, 20.63], [9.676, 8.532, 23.832], [3.252, 3.101, 18.246], [4.256, 8.562, 19.835], [6.174, 3.278, 23.828], [7.928, 5.865, 22.735], [4.426, 7.233, 24.212], [0.941, 3.466, 20.038], [9.272, 0.344, 14.293], [9.293, 7.862, 15.697], [6.0, 0.752, 18.604], [8.269, 1.154, 15.386], [0.573, 8.107, 15.894], [6.456, 8.496, 12.276], [5.489, 6.604, 16.749], [2.67, 5.063, 11.574], [1.752, 1.57, 16.028], [6.143, 6.144, 18.553], [9.439, 5.335, 15.09], [7.04, 6.377, 15.827], [6.508, 8.814, 18.493], [1.027, 3.851, 17.166], [9.521, 6.258, 18.75], [1.979, 4.541, 14.798], [4.45, 0.895, 20.663], [7.735, 10.164, 18.823], [6.252, 3.609, 18.672], [0.449, 5.128, 14.079], [4.355, 10.177, 13.69], [9.507, 2.501, 15.892], [2.975, 0.825, 15.033], [6.386, 2.969, 13.193], [0.913, 7.073, 14.102], [5.98, 10.116, 13.08], [1.879, 9.165, 14.751]]}, "run_times": ["melt and quench of 2 cells with the learned potential PET-MAD, 64 runs (170 atoms): 2,516 to 6,238 s each on 4 vCPUs (AMD EPYC, Intel Xeon).", "r²SCAN relaxation, 128 runs (170 atoms): 104 to 777 s each on 16 vCPUs (AMD EPYC, Intel Xeon).", "HSE06 single point, 4 runs (170 atoms): 717 to 987 s each on 16 vCPUs (AMD EPYC, Intel Xeon)."]}